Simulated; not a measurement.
{"formula": "Na2ZnGe2Se6", "space_group": "I4/mcm", "property": "relaxed structure and ground state", "method": {"name": "r²SCAN", "program": "ABINIT 10.8.3", "in_general": "The crystal is relaxed with density functional theory in ABINIT, a plane-wave PAW code, using r²SCAN, a meta-GGA functional, with spin. DFT starts from a learned potential's guess (PET-MAD or PET-OMat) where that lies near the starting structure, and from the starting structure too where the guess goes far. A few collinear magnetic orders are tried wherever a moment survives, and the relaxation keeps the starting symmetry unless such an order lowers it. All this is at 0 K, for perfectly ordered crystals, without zero-point energy, spin–orbit coupling, a Hubbard U or long-range dispersion forces. ABINIT's PAW files are the JTH set, which was made with PBE."}, "values": {"volume_Å3_per_atom": 26.58, "density_g_per_cm3": 4.15, "formation_energy_eV_per_atom": -0.732, "band_gap_eV": 1.7, "least_direct_gap_eV": 1.82, "magnetic_order": "none"}, "structure": {"cell": {"a": 7.872, "c": 18.874}, "sites": [["Na", "8f", 0, 0, 0.1207], ["Zn", "4b", 0, 0.5, 0.25], ["Ge", "8g", 0, 0.5, 0.0851], ["Se", "8h", 0.1612, 0.6612, 0], ["Se", "16l", 0.1659, 0.6659, 0.3383]], "relaxed_in": "r²SCAN", "starting_structure": "a measured one from the Crystallography Open Database", "before_relaxation": {"space_group": "I4/mcm", "cell": {"a": 7.757, "c": 18.734}, "sites": [["Na", "8f", 0, 0, 0.1171], ["Zn", "4b", 0, 0.5, 0.25], ["Ge", "8g", 0, 0.5, 0.0853], ["Se", "8h", 0.1623, 0.6623, 0], ["Se", "16l", 0.1683, 0.6683, 0.3386]]}}, "measured": ["Measured at an unlisted temperature: a = 7.757 Å and c = 18.734 Å (Zhou et al., Dalton Transactions, 2016; COD 7038847). The relaxed volume is 3.8% larger. In the measured cell, the relaxed fractional coordinates put every atom within 0.07 Å of its measured place."], "notes_on_the_results": {"notes": ["Relaxed Na₂ZnGe₂Se₆: space group I4/mcm, 22 atoms in the primitive cell, 26.58 Å³ per atom, 4.15 g/cm³", "Neighbours: Na has 8 Se (4 at 3.04 and 4 at 3.73 Å). Zn has 4 Se at 2.49 Å [ZnSe₄ tetrahedron, angles 96 to 117°]. Ge has 4 Se (2 at 2.35 and 2 at 2.41 Å) [GeSe₄ tetrahedron, angles 96 to 114°]. Se1 has 2 Ge at 2.41 Å (84° apart) and 4 Na at 3.73 Å. Se2 has 1 Ge at 2.35 Å, 1 Zn at 2.49 Å (Ge–Se–Zn 80°) and 2 Na at 3.04 Å. The shortest Zn–Ge distance is 3.11 Å, Ge–Ge 3.21 Å and Na–Ge 3.99 Å.", "Formation energy: −0.732 eV per atom, from bcc Na (space group Im-3m), hcp Zn (space group P6_3/mmc), Ge (space group Fd-3m) and trigonal Se (space group P3_121).", "Magnetism: no moments survive from a start with parallel spins.", "Band gap (r²SCAN): 1.70 eV, indirect, from a point near k = (0.24, 0.24, 0) to the zone-boundary point k = (0, 0, 1). The least direct gap is 1.82 eV, at the zone-boundary point k = (0, 0, 1). Here k is in the reciprocal axes of the conventional cell."]}, "run_times": {"this_calculation": ["ABINIT, r²SCAN single point, 2 runs (22 atoms): 6.1 min (9 k-points, spin-polarised, light settings) and 6.3 min (32 k-points) on 16 vCPUs (Intel Xeon).", "The learned potential PET-OMat, finite-difference Hessian to precondition DFT's relaxation (22 atoms): 9 s on 4 vCPUs (AMD EPYC).", "ABINIT, r²SCAN relaxation (22 atoms, 9 k-points, 3 steps): 12 min on 16 vCPUs (Intel Xeon).", "ABINIT, r²SCAN single point with band energies (22 atoms, 16 k-points, bands at 57 k-points): 15 min on 16 vCPUs (Intel Xeon).", "Together these used 11 vCPU-hours."]}}